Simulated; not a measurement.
{"formula": "ScBeB4", "space_group": "Pbam", "property": "optical response and colour of a metal", "method": {"name": "r²SCAN", "program": "dft", "known_error": "In our tests on 21 metals, its reflectance near 633 nm missed the measured one by 4 percentage points in the median, but by 19 to 28 in copper, TiN and AuAl₂, and in an earlier test by 38 in VN."}, "notes": ["The spectrum is that of independent particles, without local fields or spin–orbit coupling. The free electrons' damping isn't calculated, but taken as 0.1 eV. The transitions between bands are smeared by 0.1 eV, and their lifetimes, which would smooth peaks and dips, are left out.", "A reflectance is a flat surface's at normal incidence, and the colour is that of its mirror reflection in daylight. They and ε are means over polarisations. The film is free-standing and has that mean ε, and the sunlight is AM1.5G. The sphere is far smaller than the wavelength, and a value for a range is a mean over photon energy.", "The lowest plasmon is taken as the first energy at which ε₁ rises through zero with an ε₂ under 2, or under 5 if that zero is sharp. The strongest peak of energy loss can lie far higher. Over 8 eV ε₁ often grazes zero, so the plasmon can be many eV wide, and another zero could have counted. Its energy hasn't been tested against measurement."], "values": {"unscreened_plasma_energy_of_free_electrons_eV": 4.76, "least_unscreened_plasma_energy_over_polarisations_eV": 3.06, "polarisation_of_plasmon_and_onset": "along c", "lowest_plasmon_eV": 20.31, "interband_onset_eV": null, "reflectance_percent": {"450 nm": 40, "550 nm": 42, "633 nm": 48, "650 nm": 50}, "permittivity_at_633_nm": {"ε1": 0.94, "ε2": 9.5}, "interband_ε2": {"0.5 eV": 38, "0.75 eV": 35, "1 eV": 26, "1.25 eV": 16, "1.5 eV": 12, "2 eV": 9.1, "3 eV": 10, "5 eV": 9.4}, "colour_CIELAB": {"L*": 72, "a*": 4, "b*": 4, "C*": 6}, "sunlight_absorbed_by_an_opaque_piece_percent": 47, "daylight_through_a_10_nm_film_percent": 43, "width_of_hyperbolic_range_eV": 0.0, "absorption_of_a_small_sphere_in_water_um2_per_um3": {"400 to 700 nm": 18, "700 to 1350 nm": 5.7}, "mean_interband_ε2_from_800_to_2500_nm": 25}, "structure": {"cell": {"a": 5.736, "b": 11.094, "c": 3.197}, "sites": [["Sc", "4g", 0.1271, 0.1509, 0], ["Be", "4g", 0.1332, 0.4137, 0], ["B", "4h", 0.0244, 0.6933, 0.5], ["B", "4h", 0.1135, 0.5473, 0.5], ["B", "4h", 0.1345, 0.9683, 0.5], ["B", "4h", 0.2119, 0.814, 0.5]], "relaxed_in": "r²SCAN", "starting_structure": "a calculated one from the Open Quantum Materials Database"}, "ground_state": {"method": "r²SCAN", "program": "dft", "energy_above_hull_meV_per_atom": 0, "magnetic_order": "none"}, "notes_on_the_results": {"notes": ["The free electrons' plasma energy is 4.76 eV (3.1 along a, 3.1 along b and 7.0 along c). The plasmon is given for light polarised along c, where the crystal conducts best. That polarisation's ε₁ first rises through zero at 3.35 eV, but with an ε₂ of 6.9 that is too damped to count as a plasmon. The lowest zero that is sharp, or has little loss, is the plasmon at 20.31 eV.", "Up to 8 eV, the mean ε₂ of the transitions between bands has a local peak of 12 at 3.6 eV. For light polarised along c, the ε₂ of the transitions between bands is already over 1 at 0.3 eV, the lowest energy that is looked at, so no onset is given. A clear window, in which it stays under 1 just above the plasmon, is looked for only where the plasmon lies under 5 eV.", "At 633 nm, by axis, ε is 6.7 + 11i along a, 5.2 + 11i along b and −9.1 + 7.0i along c. Depending on the polarisation, it reflects 37% along a, 38% along b and 70% along c, a contrast of 33 points.", "The absorption of a small sphere of it in water has no strong, clear peak between 0.5 and 5 eV, but rises to 46 μm² per μm³ by 5 eV. The sphere's plasmon needs ε₁ near −3.5 and a small ε₂.", "From 0.77 eV to 3.34 eV, ε₁ is negative for one polarisation and positive for another, and that is the widest of several such stretches. But to count as hyperbolic it has to be larger in size than ε₂ in both, and no such range is 0.05 eV wide. Within that stretch it comes nearest at 2.20 eV, where ε is 7.8 + 11i along a, 7.0 + 9.8i along b and −5.2 + 6.9i along c."]}, "run_times": {"this_property": ["r²SCAN single point with independent-particle optics (24 atoms, 300 k-points, 150-point k-mesh for the optics, 146 bands, k·p interpolation between the k-points): 60 s on 16 vCPUs (Intel Xeon)."]}}